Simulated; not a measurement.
{"formula": "Na2CaUTe4", "space_group": "P2/m", "property": "relaxed structure and formation energy", "method": {"name": "r²SCAN+rVV10", "program": "dft", "known_error": "On compounds of Pa to Cm in our tests, with or without rVV10, it missed over 50 measured formation enthalpies by 0.07 to 0.08 eV per atom and 147 volumes by 2.2% on average. Its competing phases and elements may have used any of our builds. Put on one zero, their energies agreed within 0.13 meV per atom in nine of ten, but about one magnetic run in fifty ended in another state."}, "notes": ["A learned potential took the relaxation's first steps, and DFT finished it. No distortion of lower symmetry was looked for, except any that an order of spins or orbitals brings, so the crystal may be unstable against one.", "The values with spin–orbit coupling rest on a further run, with no atom moved and the spins started along c. All the others leave it out. With Pa to Cm we haven't tested the coupling's effect on the formation energy against measurement, and it can differ much between functionals and between programs.", "The hull is built from a list of measured and predicted phases of these elements, in the same method. Most of those were relaxed by a learned potential and then loosely by DFT, which in a few left the potential's cell as it was.", "In our tests the cohesive energies of Th to Cm missed by up to 1 eV per atom.", "The states at the Fermi level are averaged over about 0.1 eV.", "A label such as Na1 counts that element's sites, in the structure's order.", "The formation energy is relative to bcc Na, fcc Ca, α-U and trigonal Te.", "Our list of phases has no other structure of this formula, so none was compared.", "A partly filled 5f shell has several states in r²SCAN, and a calculation can end in one that is up to 0.1 eV per atom above the lowest, with another gap and another ranking of the magnetic orders. In our tests, r²SCAN's volumes for metals with moments on uranium ran from 4% too small to 7% too large.", "The moments on uranium are the spins alone, without the orbital moment, which opposes the spin and is usually as large or larger. The real moments on uranium, and their order, may be quite different, and in many such metals they vanish.", "Uranium has no stable isotope, so this crystal is radioactive.", "r²SCAN+rVV10 can give a metal moments that are too large, or that the real one lacks, and can choose the wrong order."], "caution": "Some of these results are doubtful; see the notes after them.", "values": {"formation_energy_eV_per_atom": -1.314, "energy_above_hull_meV_per_atom": 10, "cohesive_energy_eV_per_atom": 3.88, "band_gap_eV": 0.0, "states_at_fermi_level_per_eV_per_atom": 0.27, "unenhanced_sommerfeld_coefficient_mJ_per_K2_per_mol_of_atoms": 0.64, "density_g_per_cm3": 5.43, "volume_Å3_per_atom": 31.88, "magnetic_order": "ferromagnetic", "kind_of_order_is_decided_in_this_method": false, "net_moment_μB_per_formula_unit": 2.0, "formation_energy_with_spin_orbit_eV_per_atom": -1.312, "band_gap_with_spin_orbit_eV": 0.0, "states_at_fermi_level_with_spin_orbit_per_eV_per_atom": 0.32, "dimensions_of_bonding": 3, "is_polar": false, "nearest_neighbours_Å": {"U–Te": 3.04, "Ca–Te": 3.15, "Na–Te": 3.17}, "neighbours": {"Na1": "6 Te (4 at 3.26 and 2 at 3.28 Å) [NaTe₆ octahedron]", "Na2": "6 Te (2 at 3.17 and 4 at 3.20 Å) [NaTe₆ octahedron, angles 86 to 94°]", "Ca": "6 Te (2 at 3.15 and 4 at 3.16 Å) [CaTe₆ octahedron, angles 87 to 93°]", "U": "6 Te (2 at 3.04 and 4 at 3.10 Å) [UTe₆ octahedron]", "Te1": "1 U at 3.04 Å, 2 Ca at 3.16 Å and 3 Na (2 at 3.20 and 1 at 3.28 Å)", "Te2": "2 U at 3.10 Å, 1 Ca at 3.15 Å and 3 Na (1 at 3.17 and 2 at 3.26 Å)"}, "lowest_mixture_of_other_formulas": [{"formula": "Na2UTe3", "space_group": "C2/m", "share_of_atoms": 0.75, "formation_energy_eV_per_atom": -1.124, "structure_is_by_analogy": true}, {"formula": "CaTe", "space_group": "Fm-3m", "share_of_atoms": 0.25, "formation_energy_eV_per_atom": -1.927, "structure_is_from": "the Materials Project"}], "energy_above_that_mixture_meV_per_atom": 10}, "structure": {"cell": {"a": 7.701, "b": 4.488, "c": 7.809, "beta": 109.12}, "sites": [["Na", "1a", 0, 0, 0], ["Na", "1e", 0.5, 0.5, 0], ["Ca", "1f", 0, 0.5, 0.5], ["U", "1g", 0.5, 0, 0.5], ["Te", "2m", 0.2561, 0, 0.737], ["Te", "2n", 0.2616, 0.5, 0.2629]], "relaxed_in": "r²SCAN+rVV10", "before_relaxation": {"source": "a calculated one from the Alexandria database", "space_group": "P2/m", "cell": {"a": 7.776, "b": 4.51, "c": 7.904, "beta": 108.88}, "sites": [["Na", "1a", 0, 0, 0], ["Na", "1e", 0.5, 0.5, 0], ["Ca", "1f", 0, 0.5, 0.5], ["U", "1g", 0.5, 0, 0.5], ["Te", "2m", 0.2563, 0, 0.734], ["Te", "2n", 0.2649, 0.5, 0.2678]]}}, "notes_on_the_results": {"notes": ["Through its 6 Te, Na1 shares edges with 6 Na, 4 Ca and 2 U, and corners with 6 U. Through its 6 Te, Na2 shares edges with 6 Na, 2 Ca and 4 U, and corners with 6 Ca. Through its 6 Te, Ca shares edges with 6 Na, 2 Ca and 4 U, and corners with 6 Na. Through its 6 Te, U shares edges with 6 Na, 4 Ca and 2 U, and corners with 6 Na.", "The magnetic order is undecided, since the lowest states are too close to rank with confidence.", "It has no gap, as the valence and conduction bands overlap, by at least 0.63 eV. DFT can miss strong correlation in the 5f bands of uranium, so the real states at the Fermi level may be quite different.", "With spin–orbit coupling it has no gap, as the valence and conduction bands, of both spins together, overlap by at least 0.54 eV. Without it there is none, as they overlap by at least 0.63 eV. The two overlaps come from different k-points, so a change in them needn't all be the coupling's."]}, "run_times": {"relaxation_and_ground_state": ["The learned potential PET-OMat, first guess at the structure, which DFT may not use (8 atoms): 10 s on 4 vCPUs (Intel Xeon).", "r²SCAN+rVV10 single point, 2 runs (8 atoms): 10 s (36 k-points, spin-polarised) and 16 s (120 k-points, light settings) on 4 vCPUs.", "r²SCAN+rVV10 single point, 16 runs (spin-polarised): from 12 s (8 atoms, 120 k-points, light settings) to 76 s (32 atoms, 32 k-points, light settings) on 16 vCPUs, summing to 9.2 min.", "r²SCAN+rVV10 relaxation, 4 runs (spin-polarised): from 3.0 min (8 atoms, 144 k-points, 6 steps) to 8.3 min (16 atoms, 40 k-points, 4 steps) on 16 vCPUs, summing to 21 min.", "r²SCAN+rVV10 single point with band energies, 5 runs (8 atoms, 392 k-points, spin-polarised): from 27 s (bands at 2 k-points) to 79 s (bands at 265 k-points) on 16 vCPUs, summing to 4.1 min.", "r²SCAN+rVV10 single point with density of states (8 atoms, 80 k-points, 640-point k-mesh for the density of states, spin-polarised): 27 s on 16 vCPUs (Intel Xeon).", "r²SCAN+rVV10+SOC single point with density of states (8 atoms, 80 k-points, 640-point k-mesh for the density of states): 2.5 min on 16 vCPUs (Intel Xeon).", "r²SCAN+rVV10+SOC single point with band energies (8 atoms, 80 k-points, bands at 16 k-points): 51 s on 16 vCPUs (Intel Xeon).", "Together these used 10 vCPU-hours."]}}